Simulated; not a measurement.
{"formula": "BaPtBi", "space_group": "P-6m2", "property": "optical response and colour of a metal", "method": {"name": "r²SCAN+rVV10", "program": "dft", "known_error": "In our tests on 21 metals, its reflectance near 633 nm missed the measured one by 4 percentage points in the median, but by 19 to 28 in copper, TiN and AuAl₂, and in an earlier test by 38 in VN."}, "notes": ["The spectrum is that of independent particles, without local fields or spin–orbit coupling. The free electrons' damping isn't calculated, but taken as 0.1 eV. The transitions between bands are smeared by 0.1 eV, and their lifetimes, which would smooth peaks and dips, are left out.", "The lowest plasmon is taken as the first energy at which ε₁ rises through zero with an ε₂ under 2, or under 5 if that zero is sharp. The strongest peak of energy loss can lie far higher."], "values": {"unscreened_plasma_energy_of_free_electrons_eV": 3.97, "least_unscreened_plasma_energy_over_polarisations_eV": 2.32, "polarisation_of_plasmon_and_onset": "across c", "lowest_plasmon_eV": 2.79, "interband_onset_eV": null, "width_of_clear_window_above_plasmon_eV": 0.0, "reflectance_percent": {"450 nm": 31, "550 nm": 45, "633 nm": 50, "650 nm": 53}, "permittivity_at_633_nm": {"ε1": -2.1, "ε2": 8.2}, "dip_in_reflectance": {"wavelength_nm": 430, "reflectance_percent": 24}, "interband_ε2": {"0.5 eV": 4.4, "0.75 eV": 3.3, "1 eV": 4.7, "1.25 eV": 15, "1.5 eV": 23, "2 eV": 7.9, "3 eV": 6.1, "5 eV": 5.7}, "plasmonic_quality_−ε1/ε2_at_633_nm": 0.26, "colour_CIELAB": {"L*": 73, "a*": -3, "b*": 14, "C*": 15}, "sunlight_absorbed_by_an_opaque_piece_percent": 54, "daylight_through_a_10_nm_film_percent": 42, "width_of_hyperbolic_range_eV": 0.0, "absorption_of_a_small_sphere_in_water_um2_per_um3": {"400 to 700 nm": 22, "700 to 1350 nm": 4.1}, "mean_interband_ε2_from_800_to_2500_nm": 10}, "structure": {"cell": {"a": 4.713, "c": 4.791}, "sites": [["Ba", "1a", 0, 0, 0], ["Pt", "1d", "1/3", "2/3", 0.5], ["Bi", "1f", "2/3", "1/3", 0.5]], "relaxed_in": "r²SCAN+rVV10", "starting_structure": "a calculated one, made by putting other elements into a structure from the Materials Project or the Crystallography Open Database and relaxing it with the learned potential PET-OMat"}, "ground_state": {"method": "r²SCAN+rVV10", "program": "dft", "energy_above_hull_meV_per_atom": 10, "magnetic_order": "none"}, "notes_on_the_results": {"notes": ["A reflectance is a flat surface's at normal incidence, and the colour is that of its mirror reflection in daylight. They and ε are means over polarisations. The film is free-standing, and the sunlight is AM1.5G. The sphere is far smaller than the wavelength, and a value for a range is a mean over photon energy. The dip is the lowest clear local minimum from 390 to 750 nm, and its place is only rough.", "The crystal is so anisotropic that the film is calculated from the whole tensor of ε, and not from its mean. The film's value is the daylight that passes through flat grains which are much wider than the wavelength, averaged over all their orientations, for unpolarised light that falls face on. A single crystal 10 nm thick would pass 36 to 48%, depending on its orientation. A film whose grains are far smaller than its thickness would pass 43%, by Bruggeman's effective medium. We haven't tested either model of the grains against a measured film, and grains of a size between them can give a value outside both.", "The free electrons' plasma energy is 3.97 eV (4.6 across c and 2.3 along c). The plasmon is given for light polarised across c, where the crystal conducts best. That polarisation's ε₁ first rises through zero at 0.92 eV, but with an ε₂ of 7.6 that is too damped to count as a plasmon. The lowest zero that is sharp, or has little loss, is the plasmon at 2.79 eV. By axis, the lowest plasmons are: 2.79 eV (a zero at 0.92 eV is too damped) across c and none under 8 eV (a zero at 0.76 eV is too damped) along c.", "Up to 8 eV, the mean ε₂ of the transitions between bands has local peaks of 25 at 1.4 eV, 9.5 at 3.5 eV and 8.2 at 6.6 eV. For light polarised across c, the ε₂ of the transitions between bands is already over 1 at 0.3 eV, the lowest energy that is looked at, so no onset is given. It is over 1 at the plasmon, so no clear window, in which it would stay under 1, opens there.", "At 633 nm, by axis, ε is −7.4 + 10i across c and 8.4 + 3.6i along c. Depending on the polarisation, it reflects 61% across c and 26% along c, a contrast of 35 points.", "Between 0.5 and 5 eV, a small sphere of it in water absorbs with its most prominent peak at 2.68 eV, where its cross-section for each volume is 42 μm² per μm³ and ε is −2.0 + 4.5i for the polarisation that absorbs most. By 5 eV that cross-section has risen further, to 58. The sphere's plasmon needs ε₁ near −3.5 and a small ε₂.", "From 1.47 eV to 2.79 eV, ε₁ is negative for one polarisation and positive for another, and that is the widest of several such stretches. But to count as hyperbolic it has to be larger in size than ε₂ in both, and no such range is 0.05 eV wide. Within that stretch it comes nearest at 1.88 eV, where ε is −11 + 13i across c and 8.0 + 4.1i along c."]}, "run_times": {"this_property": ["r²SCAN+rVV10 single point with independent-particle optics (3 atoms, 9×9×9 k-mesh, 36 empty bands, k·p interpolation between the k-points): 14 min on 4 vCPUs (AMD EPYC)."]}}